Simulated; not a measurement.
{"subject": "Diffusion of Te along the coincidence interface of Cu(111) with β-Si3N4(0001)", "series": ["Solutes and the host's own atoms diffusing along the coincidence interface of Cu(111) with β-Si3N4(0001), in which the moving element changes", "Diffusion of Te along interfaces of Cu (fcc), in which the liner or cap changes"], "method": "Plane-wave PAW r²SCAN, at a cutoff of 510 eV, with no spin–orbit coupling, zero-point energy, tunnelling or entropy. The periodic cell has 116 sites and one defect, 7.6 Å from its images. Its size is fixed, as are the atoms at its second interface, 14.0 Å away through the Cu and 11.9 Å on the other side. The perfect crystal's cell has 108 sites, and meshes that are about as dense. A learned potential proposed the defect's forms and the hops between them, some of several atoms at once, from 4.5 Å into the Cu, where heights are negative, to 1.0 Å beyond the interface. The guest wasn't tried on the sites of the Si3N4 or inside that, where it may lie lower. An optimiser of ours then relaxed on r²SCAN's forces the forms that might be lowest, and the forms and saddles of the lowest routes, aiming at 0.03 eV/Å, on 6 k-points and with a Gaussian smearing of 0.25 eV. Those runs had no spin. It passed by those of the host's hops that the potential, corrected by the case's DFT results, put about 0.3 eV or more under their route's top. Hops in which atoms pass from site to site in a ring round the cell were left out. Each relaxed hop was traced from end to end, in steps that move no atom by more than about 1 Å, so a short one may have no points but its ends and its top. No frequencies were calculated. Each energy is a single point on 42 k-points, with a search for lower electronic states, extrapolated from a smearing of 0.15 eV. There the program solves a few k-points and interpolates to the rest, and the search's trials take a coarser mesh. The other methods are such single points on r²SCAN's deciding structures, on 42 k-points, scaled to their own volume of Cu: PBEsol (480 eV, lengths × 0.9964) and RPBE (480 eV, lengths × 1.0269). Lengths, charges and moments are r²SCAN's. A route is a chain of hops that carries Te on without end, at least partly along the named direction, and its migration barrier is its highest point over that defect's lowest form. A guest and its vacancy or extra atom travel together, within about half the cell's width, so routes on which they part are left out. Each activation energy counts from the lowest state in its own cell, so where the interface binds the mover it can have a higher one than the crystal and still carry more. An activation energy adds the cost of forming that defect from the lowest state of Te in the same cell, with the host's atoms taken from or given to the perfect crystal.", "known_errors": "In random cases without a gap, a second search, twice as hard and on another potential, changed the easiest direction's value by 0.03 eV on average (2% of the mean value), and by over 0.1 eV in 4 of 32, and the other direction's by 0.02 eV on average (1% of the mean value), and by over 0.1 eV in 3 of 32. In tests, mostly of metals' grain boundaries, a new search in a cell of about twice the area changed the easiest direction's value by 0.15 eV on average (8% of the mean value), and by over 0.1 eV in 7 of 12, and the other direction's by 0.13 eV on average (6% of the mean value), and by over 0.1 eV in 3 of 11. One ordered boundary or interface at 0 K isn't a real one, which is more disordered and has many routes.", "lab_check": "This sort missed its lab check, of activation energies along wires' interfaces. Differences between liners or caps were off by 0.39 eV, or 128% of their measured size. Real liners and caps are often amorphous, and ours are crystals.", "clean_interface": {"method": "r²SCAN", "surface_cells_of_wire_and_partner": [9, 1], "angle_between_their_shortest_lattice_vectors_deg": 0.0, "wire_strain_percent": 0, "partner_principal_strains_percent": [-0.3, -0.3], "wire_thickness_A": 14.0, "partner_thickness_A": 11.8, "wire_atoms_in_a_full_layer": 9, "wire_atoms_added_at_the_interface": -3, "wires_outer_layers": [{"atoms": 6, "spacing_from_the_partners_first_layer_A": 1.36}], "pairs_across_the_interface": {"Cu-N": {"shortest_A": 2.0, "within_2.44_A": {"pairs_per_nm2": 12.0, "mean_A": 2.01}}, "Cu-Si": {"shortest_A": 2.43, "within_2.92_A": {"pairs_per_nm2": 12.0, "mean_A": 2.51}}}, "work_of_parting_one_layer_within_the_wire_J_m2": 2.68, "found_by": "learned potentials' searches over translations and the number of the wire's atoms, with the lowest forms relaxed in r²SCAN. The orientation and termination were chosen, and the interface was kept sharp."}, "doubts": ["Some of these results are doubtful; see the notes after them."], "in_the_perfect_crystal": [{"defect": "Te on a site", "searched": {"PET-MAD": {"starts": 5, "forms": 1}, "r²SCAN": {"forms": 1}}, "forms": [{"form": "A", "Te": {"neighbours_A": {"Cu": [2.63, 2.63, 2.63, 2.63, 2.64, 2.64, 2.64, 2.64, 2.64, 2.64, 2.64, 2.64]}, "next_atom_beyond_those_A": 3.61, "Voronoi_volume_A3": 13.0, "from_the_nearest_Cu_site_A": 0.0, "Bader_charge_e": -0.15}, "over_the_lowest_form_eV": {"r²SCAN": 0.0}}], "lowest_form_over_the_lowest_state_of_Te_here_eV": {"r²SCAN": 0.0, "PBEsol": 0.0, "RPBE": 0.0}}, {"defect": "Te in place of Cu, with one Cu vacancy", "searched": {"PET-MAD": {"starts": 20, "forms": 5, "paths": 9}, "r²SCAN": {"forms": 2, "paths": 2, "further_tops_looked_at": 2}}, "forms": [{"form": "A", "Te": {"neighbours_A": {"Cu": [2.57, 2.57, 2.57, 2.57, 2.63, 2.63, 2.71, 2.72, 2.72, 2.72, 2.76]}, "next_atom_beyond_those_A": 3.43, "Voronoi_volume_A3": 14.4, "from_the_nearest_Cu_site_A": 0.22, "Bader_charge_e": -0.14}, "emptiest_Cu_site_before_it_was_emptied": {"neighbours_A": {"Cu": [2.53, 2.53, 2.53, 2.53, 2.53, 2.53, 2.53, 2.53, 2.53, 2.53, 2.53, 2.53]}, "next_atom_beyond_those_A": 3.58, "Voronoi_volume_A3": 11.4}, "nearest_atom_to_that_site_now_A": 2.31, "Te_to_that_A": 2.31, "over_the_lowest_form_eV": {"r²SCAN": 0.0}}, {"form": "B", "Te": {"neighbours_A": {"Cu": [2.62, 2.63, 2.63, 2.63, 2.63, 2.64, 2.64, 2.65, 2.65, 2.65, 2.65, 2.65]}, "next_atom_beyond_those_A": 3.59, "Voronoi_volume_A3": 13.0, "from_the_nearest_Cu_site_A": 0.02, "Bader_charge_e": -0.15}, "emptiest_Cu_site_before_it_was_emptied": {"neighbours_A": {"Cu": [2.53, 2.53, 2.53, 2.53, 2.53, 2.53, 2.53, 2.53, 2.53, 2.53, 2.53, 2.53]}, "next_atom_beyond_those_A": 3.58, "Voronoi_volume_A3": 11.4}, "nearest_atom_to_that_site_now_A": 2.42, "Te_to_that_A": 4.36, "over_the_lowest_form_eV": {"r²SCAN": 0.55}}], "lowest_form_over_the_lowest_state_of_Te_here_eV": {"r²SCAN": 0.6, "PBEsol": 0.73, "RPBE": 0.54}, "main_hops": [{"hop": 1, "between_forms": ["A", "A"], "atoms_that_move_A": [["Te", 2.1]], "Te_at_the_top": {"neighbours_A": {"Cu": [2.46, 2.46, 2.46, 2.47, 2.82, 2.82, 2.82, 2.82]}, "next_atom_beyond_those_A": 3.35, "Voronoi_volume_A3": 15.9, "Bader_charge_e": -0.1}, "top_over_its_two_ends_eV": {"r²SCAN": [0.47, 0.47]}, "top_over_the_lowest_form_eV": {"r²SCAN": 0.47}}, {"hop": 2, "between_forms": ["A", "B"], "atoms_that_move_A": [["Cu", 2.41]], "Cu_at_the_top": {"neighbours_A": {"Cu": [2.33, 2.34, 2.35, 2.37]}, "next_atom_beyond_those_A": 2.67, "Voronoi_volume_A3": 14.6, "Bader_charge_e": 0.08}, "top_over_its_two_ends_eV": {"r²SCAN": [0.93, 0.39]}, "top_over_the_lowest_form_eV": {"r²SCAN": 0.93}}], "lowest_route_in_any_direction": {"hops_in_a_repeat": 7, "repeat_A": 2.53, "highest_hop": 2, "migration_barrier_eV": {"r²SCAN": 0.93, "PBEsol": 0.93, "RPBE": 0.79}}}, {"defect": "Te as an interstitial, or on a site beside an interstitial Cu atom", "not_calculated": "The learned potential put this defect's forms, and any routes that it found, over 1 eV above another's."}], "at_the_interface": [{"defect": "Te on a site", "searched": {"PET-MAD": {"starts": 21, "forms": 5}, "r²SCAN": {"forms": 1}}, "forms": [{"form": "A", "Te": {"height_A": -2.58, "neighbours_A": {"Cu": [2.55, 2.55, 2.58, 2.6, 2.65, 2.67, 2.68, 2.71, 2.71, 2.72]}, "next_atom_beyond_those_A": 3.38, "Voronoi_volume_A3": 15.0, "from_the_nearest_Cu_site_A": 0.24, "Bader_charge_e": -0.15}, "over_the_lowest_form_eV": {"r²SCAN": 0.0}}], "lowest_form_over_the_lowest_state_of_Te_here_eV": {"r²SCAN": 0.0, "PBEsol": 0.0, "RPBE": 0.0}}, {"defect": "Te in place of Cu, with one Cu vacancy", "searched": {"PET-MAD": {"starts": 102, "forms": 73, "paths": 277}, "r²SCAN": {"forms": 15, "paths": 9, "further_tops_looked_at": 11}}, "forms": [{"form": "A", "Te": {"height_A": -1.96, "neighbours_A": {"Cu": [2.6, 2.6, 2.67, 2.7, 2.74, 2.8, 2.8, 3.11, 3.24], "Si": [2.97], "N": [3.11]}, "next_atom_beyond_those_A": 3.28, "Voronoi_volume_A3": 17.4, "from_the_nearest_Cu_site_A": 0.85, "Bader_charge_e": -0.11}, "emptiest_Cu_site_before_it_was_emptied": {"height_A": -0.68, "neighbours_A": {"N": [2.01]}, "next_atom_beyond_those_A": 2.46, "Voronoi_volume_A3": 12.8}, "nearest_atom_to_that_site_now_A": 1.79, "Te_to_that_A": 1.79, "over_the_lowest_form_eV": {"r²SCAN": 0.0}}, {"form": "B", "Te": {"height_A": -2.62, "neighbours_A": {"Cu": [2.51, 2.53, 2.59, 2.68, 2.68, 2.73, 2.75, 2.77, 2.9]}, "next_atom_beyond_those_A": 3.36, "Voronoi_volume_A3": 17.1, "from_the_nearest_Cu_site_A": 0.41, "Bader_charge_e": -0.15}, "emptiest_Cu_site_before_it_was_emptied": {"height_A": -2.75, "neighbours_A": {"Cu": [2.49, 2.49, 2.51, 2.51, 2.51, 2.51, 2.51, 2.51, 2.52, 2.56]}, "next_atom_beyond_those_A": 3.47, "Voronoi_volume_A3": 13.0}, "nearest_atom_to_that_site_now_A": 2.13, "Te_to_that_A": 2.13, "over_the_lowest_form_eV": {"r²SCAN": 0.09}}, {"form": "C", "Te": {"height_A": -2.6, "neighbours_A": {"Cu": [2.51, 2.56, 2.6, 2.66, 2.69, 2.71, 2.73, 2.8, 2.97]}, "next_atom_beyond_those_A": 3.34, "Voronoi_volume_A3": 17.2, "from_the_nearest_Cu_site_A": 0.39, "Bader_charge_e": -0.15}, "emptiest_Cu_site_before_it_was_emptied": {"height_A": -2.75, "neighbours_A": {"Cu": [2.49, 2.49, 2.51, 2.51, 2.51, 2.51, 2.51, 2.51, 2.52, 2.56]}, "next_atom_beyond_those_A": 3.47, "Voronoi_volume_A3": 13.0}, "nearest_atom_to_that_site_now_A": 2.16, "Te_to_that_A": 2.16, "over_the_lowest_form_eV": {"r²SCAN": 0.13}}, {"form": "D", "Te": {"height_A": -2.6, "neighbours_A": {"Cu": [2.55, 2.59, 2.6, 2.62, 2.63, 2.63, 2.7, 2.7, 2.75]}, "next_atom_beyond_those_A": 3.35, "Voronoi_volume_A3": 15.9, "from_the_nearest_Cu_site_A": 0.18, "Bader_charge_e": -0.15}, "emptiest_Cu_site_before_it_was_emptied": {"height_A": -2.71, "neighbours_A": {"Cu": [2.5, 2.5, 2.51, 2.51, 2.52, 2.53, 2.53, 2.54, 2.54, 2.55, 2.55, 2.56]}, "next_atom_beyond_those_A": 3.55, "Voronoi_volume_A3": 11.4}, "nearest_atom_to_that_site_now_A": 2.37, "Te_to_that_A": 2.51, "over_the_lowest_form_eV": {"r²SCAN": 0.56}}, {"form": "E", "Te": {"height_A": -2.51, "neighbours_A": {"Cu": [2.55, 2.56, 2.58, 2.61, 2.62, 2.63, 2.68, 2.68, 2.76, 2.76, 2.81]}, "next_atom_beyond_those_A": 3.49, "Voronoi_volume_A3": 14.7, "from_the_nearest_Cu_site_A": 0.28, "Bader_charge_e": -0.2}, "emptiest_Cu_site_before_it_was_emptied": {"height_A": -0.68, "neighbours_A": {"N": [2.01]}, "next_atom_beyond_those_A": 2.46, "Voronoi_volume_A3": 12.8}, "nearest_atom_to_that_site_now_A": 2.08, "Te_to_that_A": 2.25, "over_the_lowest_form_eV": {"r²SCAN": 0.79}}, {"form": "F", "Te": {"height_A": -2.52, "neighbours_A": {"Cu": [2.54, 2.55, 2.56, 2.6, 2.61, 2.63, 2.67, 2.69, 2.74, 2.76, 2.79]}, "next_atom_beyond_those_A": 3.53, "Voronoi_volume_A3": 14.5, "from_the_nearest_Cu_site_A": 0.3, "Bader_charge_e": -0.17}, "emptiest_Cu_site_before_it_was_emptied": {"height_A": -0.68, "neighbours_A": {"N": [2.01]}, "next_atom_beyond_those_A": 2.46, "Voronoi_volume_A3": 12.8}, "nearest_atom_to_that_site_now_A": 2.13, "Te_to_that_A": 2.25, "over_the_lowest_form_eV": {"r²SCAN": 0.86}}, {"form": "G", "Te": {"height_A": -2.68, "neighbours_A": {"Cu": [2.51, 2.54, 2.58, 2.59, 2.62, 2.64, 2.66, 2.67, 2.7, 2.78, 2.86]}, "next_atom_beyond_those_A": 3.43, "Voronoi_volume_A3": 14.2, "from_the_nearest_Cu_site_A": 0.18, "Bader_charge_e": -0.18}, "emptiest_Cu_site_before_it_was_emptied": {"height_A": -2.75, "neighbours_A": {"Cu": [2.49, 2.49, 2.51, 2.51, 2.51, 2.51, 2.51, 2.51, 2.52, 2.56]}, "next_atom_beyond_those_A": 3.47, "Voronoi_volume_A3": 13.0}, "nearest_atom_to_that_site_now_A": 2.35, "Te_to_that_A": 2.35, "over_the_lowest_form_eV": {"r²SCAN": 0.97}}], "lowest_form_over_the_lowest_state_of_Te_here_eV": {"r²SCAN": 0.18, "PBEsol": 0.26, "RPBE": 0.13}, "main_hops": [{"hop": 1, "between_forms": ["G", "D"], "atoms_that_move_A": [["Te", 2.35]], "Te_at_the_top": {"height_A": -2.72, "neighbours_A": {"Cu": [2.45, 2.46, 2.48, 2.51, 2.71, 2.78, 2.85]}, "next_atom_beyond_those_A": 3.1, "Voronoi_volume_A3": 16.6, "Bader_charge_e": -0.1}, "top_over_its_two_ends_eV": {"r²SCAN": [0.46, 0.87]}, "top_over_the_lowest_form_eV": {"r²SCAN": 1.43}}, {"hop": 2, "between_forms": ["E", "F"], "atoms_that_move_A": [["Cu", 2.93]], "Cu_at_the_top": {"height_A": -0.09, "neighbours_A": {"N": [2.18, 2.19]}, "next_atom_beyond_those_A": 2.48, "Voronoi_volume_A3": 14.7, "Bader_charge_e": 0.52}, "top_over_its_two_ends_eV": {"r²SCAN": [0.78, 0.71]}, "top_over_the_lowest_form_eV": {"r²SCAN": 1.57}}], "lowest_route_along_[-101]": {"hops_in_a_repeat": 14, "repeat_A": {"[-101]": 3.79, "[1-21]": 6.57}, "highest_hop": 2, "migration_barrier_eV": {"r²SCAN": 1.57, "PBEsol": 1.65, "RPBE": 1.4}}, "lowest_route_along_[1-21]": {"hops_in_a_repeat": 14, "repeat_A": {"[-101]": 3.79, "[1-21]": 6.57}, "highest_hop": 2, "migration_barrier_eV": {"r²SCAN": 1.57, "PBEsol": 1.65, "RPBE": 1.4}}}, {"defect": "Te as an interstitial, or on a site beside an interstitial Cu atom", "searched": {"PET-MAD": {"starts": 176, "forms": 42, "paths": 385}, "r²SCAN": {"forms": 13, "paths": 13, "further_tops_looked_at": 6}}, "forms": [{"form": "A", "Te": {"height_A": -2.62, "neighbours_A": {"Cu": [2.57, 2.6, 2.6, 2.61, 2.63, 2.66, 2.68, 2.69, 2.73, 2.77, 2.8]}, "next_atom_beyond_those_A": 3.49, "Voronoi_volume_A3": 14.7, "from_the_nearest_Cu_site_A": 0.15, "Bader_charge_e": -0.15}, "Cu_atom_farthest_off_a_site": {"height_A": -1.21, "neighbours_A": {"N": [2.12], "Si": [2.21], "Cu": [2.29, 2.37, 2.43, 2.48, 2.6, 2.64]}, "next_atom_beyond_those_A": 2.8, "Voronoi_volume_A3": 11.8, "from_the_nearest_Cu_site_A": 1.88}, "Te_to_that_A": 2.8, "host_atoms_well_off_their_sites": 1, "over_the_lowest_form_eV": {"r²SCAN": 0.0}}, {"form": "B", "Te": {"height_A": -2.68, "neighbours_A": {"Cu": [2.57, 2.58, 2.6, 2.61, 2.61, 2.63, 2.63, 2.64, 2.65, 2.69, 2.72, 2.74]}, "next_atom_beyond_those_A": 3.66, "Voronoi_volume_A3": 13.0, "from_the_nearest_Cu_site_A": 0.05, "Bader_charge_e": -0.2}, "Cu_atom_farthest_off_a_site": {"height_A": -1.16, "neighbours_A": {"N": [1.96], "Cu": [2.33, 2.34, 2.35, 2.62, 2.64, 2.67], "Si": [2.62, 2.62, 2.67]}, "next_atom_beyond_those_A": 3.25, "Voronoi_volume_A3": 12.4, "from_the_nearest_Cu_site_A": 2.12}, "Te_to_that_A": 4.17, "host_atoms_well_off_their_sites": 1, "over_the_lowest_form_eV": {"r²SCAN": 0.46}}, {"form": "C", "Te": {"height_A": -1.2, "neighbours_A": {"Cu": [2.48, 2.54, 2.59, 2.62, 2.63, 2.67, 2.67], "N": [2.83], "Si": [3.05]}, "next_atom_beyond_those_A": 3.21, "Voronoi_volume_A3": 16.3, "from_the_nearest_Cu_site_A": 0.55, "Bader_charge_e": -0.07}, "Cu_atom_farthest_off_a_site": {"height_A": -1.25, "neighbours_A": {"N": [2.23], "Si": [2.26], "Cu": [2.33, 2.37, 2.39, 2.4, 2.41, 2.56], "Te": [2.67]}, "next_atom_beyond_those_A": 2.91, "Voronoi_volume_A3": 11.4, "from_the_nearest_Cu_site_A": 1.97}, "Te_to_that_A": 2.67, "host_atoms_well_off_their_sites": 2, "over_the_lowest_form_eV": {"r²SCAN": 1.67}}], "lowest_form_over_the_lowest_state_of_Te_here_eV": {"r²SCAN": 0.81, "PBEsol": 0.81, "RPBE": 0.54}, "main_hops": [{"hop": 1, "between_forms": ["one that isn't listed", "one that isn't listed"], "atoms_that_move_A": [["Cu", 3.01], ["Cu", 2.62], ["Te", 1.15], ["Cu", 0.98]], "Te_at_the_top": {"height_A": -1.77, "neighbours_A": {"Cu": [2.54, 2.56, 2.6, 2.64, 2.65, 2.95, 3.07, 3.1, 3.13, 3.17], "Si": [2.79]}, "next_atom_beyond_those_A": 3.19, "Voronoi_volume_A3": 16.4, "Bader_charge_e": -0.2}, "top_over_the_lowest_form_eV": {"r²SCAN": 1.74}}, {"hop": 2, "between_forms": ["one that isn't listed", "one that isn't listed"], "atoms_that_move_A": [["Cu", 2.97], ["Cu", 2.39], ["Te", 2.0]], "Te_at_the_top": {"height_A": -1.14, "neighbours_A": {"Si": [2.44], "Cu": [2.46, 2.46, 2.49, 2.51, 2.58, 2.75]}, "next_atom_beyond_those_A": 3.11, "Voronoi_volume_A3": 15.6, "Bader_charge_e": -0.45}, "top_over_the_lowest_form_eV": {"r²SCAN": 1.8}}, {"hop": 3, "between_forms": ["C", "one that isn't listed"], "atoms_that_move_A": [["Cu", 2.74], ["Cu", 2.27]], "Cu_at_the_top": {"height_A": -3.14, "neighbours_A": {"Cu": [2.24, 2.3, 2.3, 2.36]}, "next_atom_beyond_those_A": 2.6, "Voronoi_volume_A3": 13.1, "Bader_charge_e": 0.03}, "top_over_the_lowest_form_eV": {"r²SCAN": 1.8}}, {"hop": 4, "between_forms": ["C", "B"], "atoms_that_move_A": [["Cu", 2.41], ["Te", 2.05], ["Cu", 1.48]], "Te_at_the_top": {"height_A": -1.84, "neighbours_A": {"Cu": [2.48, 2.53, 2.53, 2.64, 2.65, 2.73, 3.0, 3.01, 3.02]}, "next_atom_beyond_those_A": 3.19, "Voronoi_volume_A3": 16.4, "Bader_charge_e": -0.15}, "top_over_its_two_ends_eV": {"r²SCAN": [0.15, 1.36]}, "top_over_the_lowest_form_eV": {"r²SCAN": 1.82}}], "lowest_route_along_[-101]": {"hops_in_a_repeat": 15, "repeat_A": {"[-101]": 7.58, "[1-21]": 0.0}, "highest_hop": 4, "migration_barrier_eV": {"r²SCAN": 1.82, "PBEsol": 2.02, "RPBE": 1.39}}, "lowest_route_along_[1-21]": {"hops_in_a_repeat": 15, "repeat_A": {"[-101]": 3.79, "[1-21]": 6.57}, "highest_hop": 4, "migration_barrier_eV": {"r²SCAN": 1.82, "PBEsol": 2.02, "RPBE": 1.39}}}], "result": {"in the perfect crystal": {"carried_in_r²SCAN_by": "Te in place of Cu, with one Cu vacancy", "activation_energy_eV": {"r²SCAN": 1.54, "PBEsol": 1.66, "RPBE": 1.34}}, "along [-101]": {"carried_in_r²SCAN_by": "Te in place of Cu, with one Cu vacancy", "activation_energy_eV": {"r²SCAN": 1.76, "PBEsol": 1.91, "RPBE": 1.53}}, "along [1-21]": {"carried_in_r²SCAN_by": "Te in place of Cu, with one Cu vacancy", "activation_energy_eV": {"r²SCAN": 1.76, "PBEsol": 1.91, "RPBE": 1.53}}, "segregation_energy_eV_negative_if_bound": {"r²SCAN": -0.95, "PBEsol": -0.89, "RPBE": -0.85}, "easiest_top_over_the_lowest_state_in_the_perfect_crystal_eV": {"r²SCAN": 0.81, "PBEsol": 1.02, "RPBE": 0.68}, "easiest_direction_less_the_perfect_crystal_eV": {"r²SCAN": 0.22, "PBEsol": 0.25, "RPBE": 0.19}, "agreement": "The methods agree on the sign. In r²SCAN, PBEsol and RPBE the activation energy is higher along the interface. They span 0.06 eV, or 24% of the largest.", "with_the_segregation_energy_counted": {"about": "That difference plus the segregation energy is the change in the activation energy of the flux of Te, while it's dilute and in equilibrium with the perfect crystal. A strongly bound one soon fills its sites, and then gains less.", "easiest_direction_less_the_perfect_crystal_eV": {"r²SCAN": -0.73, "PBEsol": -0.64, "RPBE": -0.65}, "agreement": "The methods agree on the sign. In r²SCAN, PBEsol and RPBE that flux has a lower activation energy along the interface. They span 0.09 eV, or 12% of the largest."}, "log10_rates": {"about": "The common logarithm of (kT/h) exp(−E/kT), per second, with that activation energy as E. The prefactor is assumed, and entropies and correlation are left out, so it may be off by a few powers of ten.", "at_100_C": {"easiest direction": {"r²SCAN": -10.9, "PBEsol": -12.9, "RPBE": -7.8, "spread": 5.1}, "perfect crystal": {"r²SCAN": -7.9, "PBEsol": -9.5, "RPBE": -5.2, "spread": 4.3}}, "at_400_C": {"easiest direction": {"r²SCAN": -0.0, "PBEsol": -1.2, "RPBE": 1.7, "spread": 2.9}, "perfect crystal": {"r²SCAN": 1.6, "PBEsol": 0.7, "RPBE": 3.1, "spread": 2.4}}}}, "structures": {"of": "Te in place of Cu, with one Cu vacancy, at the interface, relaxed in r²SCAN", "cell_A": [[7.5849, 0.0, 0.0], [-3.7924, 6.5687, 0.0], [0.0, 0.0, 25.8632]], "interface_at_z_A": 12.93, "symbols": "Si Si Si N N N N Si Si Si N N N N Cu Cu Cu Cu Cu Cu Cu Cu Cu Si Si Si N N N N Si Si Si N N N N Si Si Si N N N N Si Si Si N N N N Si Si Si N N N N Si Si Si N N N N Cu Cu Cu Cu Cu Cu Cu Cu Cu Cu Cu Cu Cu Cu Cu Cu Cu Cu Cu Cu Cu Cu Cu Cu Cu Cu Cu Cu Cu Cu Cu Cu Cu Cu Cu Cu Cu Cu Cu Cu Cu Cu Cu Cu Cu Cu Cu Cu Cu Te", "lowest_form_A": [[0.22, 2.67, 22.4], [1.38, 5.42, 22.4], [-1.58, 5.06, 22.4], [0.01, 4.39, 22.44], [6.22, 1.98, 22.35], [2.78, 4.4, 22.35], [2.4, 0.21, 22.35], [3.6, 3.95, 23.8], [2.38, 1.15, 23.8], [5.42, 1.49, 23.8], [3.8, 2.2, 23.8], [-2.41, 4.61, 23.84], [1.02, 2.18, 23.84], [1.41, 6.37, 23.84], [2.53, 3.04, 25.83], [1.3, 5.21, 25.47], [3.7, 0.68, 25.83], [5.16, 2.87, 25.83], [3.75, 5.14, 25.85], [6.37, 0.77, 25.85], [0.07, 2.86, 25.47], [-1.35, 5.09, 25.47], [1.28, 0.68, 25.85], [0.21, 2.72, 13.68], [1.35, 5.54, 13.68], [-1.66, 5.07, 13.63], [-0.03, 4.44, 13.58], [6.21, 2.06, 13.66], [2.73, 4.56, 13.7], [2.39, 0.23, 13.62], [3.55, 3.99, 15.07], [2.41, 1.2, 15.06], [5.35, 1.59, 15.1], [3.77, 2.27, 14.99], [-2.42, 4.64, 15.13], [1.02, 2.23, 15.12], [1.33, 6.45, 15.17], [0.19, 2.71, 16.57], [1.37, 5.46, 16.58], [-1.59, 5.11, 16.56], [-0.0, 4.42, 16.55], [6.2, 2.01, 16.56], [2.78, 4.45, 16.57], [2.38, 0.27, 16.54], [3.59, 3.95, 18.0], [2.41, 1.2, 18.0], [5.37, 1.54, 18.01], [3.79, 2.23, 17.99], [-2.42, 4.65, 18.02], [1.0, 2.21, 18.02], [1.4, 6.39, 18.04], [0.2, 2.69, 19.48], [1.38, 5.44, 19.48], [-1.58, 5.09, 19.47], [0.0, 4.4, 19.48], [6.21, 1.99, 19.47], [2.79, 4.42, 19.46], [2.39, 0.24, 19.45], [3.6, 3.92, 20.91], [2.41, 1.18, 20.91], [5.38, 1.52, 20.91], [3.8, 2.21, 20.93], [-2.4, 4.63, 20.92], [1.01, 2.19, 20.93], [1.41, 6.37, 20.94], [3.8, 2.16, 1.97], [2.5, 4.38, 1.96], [1.26, 6.52, 1.94], [-1.21, 2.18, 1.96], [-2.51, 4.35, 1.95], [0.01, -0.02, 2.0], [1.27, 2.18, 1.95], [0.01, 4.35, 1.66], [-1.26, 6.49, 1.95], [5.07, 1.4, 3.99], [3.79, 3.6, 4.0], [2.53, 5.78, 4.02], [0.02, 1.41, 4.02], [-1.24, 3.6, 3.97], [-2.52, 5.78, 4.01], [2.53, 1.39, 4.0], [1.26, 3.6, 3.98], [0.01, 5.76, 3.96], [0.01, 2.84, 6.06], [-1.26, 5.02, 6.04], [1.27, 0.65, 6.08], [2.52, 2.84, 6.06], [1.27, 5.03, 6.06], [3.8, 0.64, 6.04], [5.07, 2.84, 6.03], [3.8, 5.02, 6.06], [6.32, 0.64, 6.05], [1.27, 2.09, 8.12], [0.01, 4.27, 8.09], [2.53, -0.13, 8.11], [3.81, 2.09, 8.08], [2.53, 4.27, 8.13], [5.07, -0.11, 8.11], [6.32, 2.07, 8.08], [-2.53, 4.28, 8.12], [0.0, -0.14, 8.12], [2.58, 1.27, 10.12], [0.02, 5.7, 10.14], [5.04, 1.34, 10.2], [3.85, 3.52, 10.2], [2.53, 5.72, 10.22], [-0.04, 1.26, 10.13], [-1.26, 3.51, 10.11], [-2.48, 5.7, 10.27], [6.25, 0.62, 12.24], [5.17, 3.0, 12.23], [3.92, 5.09, 12.27], [1.18, 0.91, 12.24], [3.8, 0.54, 12.21], [1.27, 3.34, 10.97]], "top_of_the_easiest_route_A": [[0.22, 2.67, 22.4], [1.38, 5.42, 22.4], [-1.58, 5.06, 22.4], [0.01, 4.39, 22.44], [6.22, 1.98, 22.35], [2.78, 4.4, 22.35], [2.4, 0.21, 22.35], [3.6, 3.95, 23.8], [2.38, 1.15, 23.8], [5.42, 1.49, 23.8], [3.8, 2.2, 23.8], [-2.41, 4.61, 23.84], [1.02, 2.18, 23.84], [1.41, 6.37, 23.84], [2.53, 3.04, 25.83], [1.3, 5.21, 25.47], [3.7, 0.68, 25.83], [5.16, 2.87, 25.83], [3.75, 5.14, 25.85], [6.37, 0.77, 25.85], [0.07, 2.86, 25.47], [-1.35, 5.09, 25.47], [1.28, 0.68, 25.85], [0.2, 2.61, 13.62], [1.43, 5.41, 13.59], [-1.62, 5.04, 13.63], [0.01, 4.37, 13.45], [6.15, 2.03, 13.66], [2.74, 4.31, 13.68], [2.34, 0.18, 13.7], [3.58, 3.9, 15.09], [2.33, 1.12, 15.13], [5.35, 1.48, 15.09], [3.74, 2.15, 14.98], [-2.41, 4.56, 15.13], [0.97, 2.17, 15.14], [1.38, 6.34, 15.1], [0.16, 2.66, 16.57], [1.38, 5.39, 16.55], [-1.6, 5.05, 16.58], [-0.02, 4.38, 16.54], [6.16, 1.95, 16.56], [2.78, 4.38, 16.57], [2.35, 0.2, 16.59], [3.58, 3.9, 18.02], [2.38, 1.16, 18.02], [5.35, 1.49, 18.01], [3.77, 2.18, 17.99], [-2.42, 4.59, 18.03], [0.98, 2.17, 18.02], [1.4, 6.34, 18.01], [0.18, 2.66, 19.48], [1.38, 5.41, 19.48], [-1.59, 5.06, 19.48], [-0.01, 4.38, 19.48], [6.19, 1.96, 19.46], [2.78, 4.39, 19.47], [2.37, 0.21, 19.47], [3.6, 3.91, 20.91], [2.4, 1.17, 20.91], [5.37, 1.5, 20.92], [3.79, 2.19, 20.93], [-2.41, 4.61, 20.93], [1.0, 2.18, 20.92], [1.4, 6.35, 20.92], [3.83, 2.21, 1.97], [2.53, 4.43, 1.96], [1.29, 6.58, 1.94], [-1.18, 2.23, 1.95], [-2.47, 4.4, 1.93], [0.04, 0.02, 2.0], [1.3, 2.22, 1.94], [0.04, 4.4, 1.67], [-1.23, 6.55, 1.96], [5.13, 1.5, 3.99], [3.85, 3.7, 3.99], [2.58, 5.88, 4.01], [0.07, 1.51, 4.01], [-1.18, 3.7, 3.95], [-2.46, 5.87, 4.01], [2.59, 1.49, 4.0], [1.31, 3.7, 3.96], [0.06, 5.86, 3.96], [0.09, 2.99, 6.04], [-1.17, 5.17, 6.03], [1.35, 0.79, 6.07], [2.6, 2.98, 6.04], [1.35, 5.17, 6.04], [3.88, 0.78, 6.03], [5.15, 2.99, 6.02], [3.88, 5.18, 6.04], [6.41, 0.79, 6.05], [1.35, 2.27, 8.1], [0.13, 4.47, 8.09], [2.63, 0.05, 8.1], [3.91, 2.27, 8.04], [2.65, 4.48, 8.09], [5.19, 0.08, 8.1], [6.45, 2.26, 8.09], [-2.42, 4.47, 8.07], [0.11, 0.08, 8.15], [1.38, 3.8, 10.13], [0.21, 5.89, 10.2], [5.24, 1.59, 10.12], [3.99, 3.78, 10.14], [2.65, 5.92, 10.21], [0.02, 1.59, 10.32], [-1.1, 3.78, 10.07], [-2.42, 5.85, 10.3], [6.1, 0.59, 12.25], [5.37, 3.14, 12.15], [3.86, 5.06, 12.28], [1.03, 0.82, 12.38], [3.32, 1.94, 12.85], [2.68, 1.56, 10.43]]}, "notes_on_the_results": {"doubts": ["For Te as an interstitial, or on a site beside an interstitial Cu atom, at the interface: its highest hop along [-101] moves 3 atoms at once, by 5.9 Å in all, in a cell only 7.6 Å wide, so its barrier may depend on that width.", "For Te as an interstitial, or on a site beside an interstitial Cu atom, at the interface: its highest hop along [1-21] moves 3 atoms at once, by 5.9 Å in all, in a cell only 7.6 Å wide, so its barrier may depend on that width."]}, "run_times": ["search for forms and paths on the learned potential PET-MAD, 23 runs (107 to 117 atoms): 1 to 4,133 s each on 8 vCPUs (AMD EPYC, AMD EPYC 9755, Intel Xeon).", "search for forms and paths on the learned potential PET-MAD, 3 runs (115 to 117 atoms): 52 to 2,877 s each on 16 vCPUs (AMD EPYC, AMD EPYC 9755, Intel Xeon).", "force constants on the learned potential PET-MAD, from which DFT's optimiser starts, 21 runs (115 to 117 atoms): 30 to 192 s each on 8 vCPUs (AMD EPYC, AMD EPYC 9755, Intel Xeon).", "r²SCAN relaxations of forms, paths and saddles in the DFT code, 27 runs (115 to 117 atoms): 9 to 165 s each on one H100.", "r²SCAN single point, with a search for lower electronic states, in the DFT code, 23 runs (107 to 117 atoms): 30 to 50 s each on one H100.", "PBEsol stresses of the perfect crystal, for its lattice, in the DFT code (1 atoms): 4 s on 16 vCPUs (AMD EPYC).", "PBEsol single point, with a search for lower electronic states, in the DFT code, 10 runs (107 to 117 atoms): 20 to 37 s each on one H100.", "RPBE stresses of the perfect crystal, for its lattice, in the DFT code (1 atoms): 5 s on 16 vCPUs (AMD EPYC).", "RPBE single point, with a search for lower electronic states, in the DFT code, 10 runs (107 to 117 atoms): 20 to 30 s each on one H100.", "r²SCAN single point, with a search for lower electronic states, in the DFT code (116 atoms): 39 s on one H200.", "PBEsol single point, with a search for lower electronic states, in the DFT code (116 atoms): 24 s on one H200.", "RPBE single point, with a search for lower electronic states, in the DFT code (116 atoms): 19 s on one H200.", "r²SCAN relaxations of forms, paths and saddles in the DFT code, 5 runs (107 to 108 atoms): 264 to 746 s each on 8 vCPUs (AMD EPYC 9755)."]}